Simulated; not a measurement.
{"formula": "CaAuSn", "space_group": "F-43m", "property": "barrier to an atom's migration", "of": {"atom": "Ca", "mechanism": "vacancy", "path": "the easiest"}, "method": {"name": "r²SCAN in a supercell, on paths from nudged elastic bands in the learned potential PET-MAD", "program": "The DFT code, with UPET 0.3.1 and ASE 3.30 for the paths", "known_error": ""}, "notes": ["The barrier is the least energy, above the lowest form of one isolated vacancy, at which the hops that were found join into an endless path. The energy to make the vacancy, its binding to other defects, and zero-point motion are left out.", "The supercell has 48 atoms and repeats every 11.8 Å, with the crystal's lattice held. The vacancy is neutral, since the crystal is a metal.", "The potential's own figures come from structures that the learned potential PET-MAD relaxed and DFT didn't. The potential was trained on r²SCAN.", "Only hops between Ca's own sites were tried, though in an alloy a path through another element's may be lower.", "Within one search, any second potential only recalculates the energies, with no atom moved, and its figures aren't given here.", "The search follows a limited number of forms and hops, and can miss a lower path.", "Fixed settings of the search for hops, unless a run says otherwise: BFGS relaxes the defect's forms to 0.015 eV/Å or for 150 steps, whichever comes first. Each hop is first relaxed halfway along, in up to 5 of the roomiest ways past the atoms in between. Only hops that may bear on a barrier, and a few more, get a band, by one of those ways. Another way gets one only if its middle lies below that band's top, so a lower way can be missed. A band starts with 5 to 9 images between its ends, and has springs of 1 eV/Å² and the improved tangent. FIRE moves it to 0.3 eV/Å or for 25 steps, and then, with its top image climbing and looser limits for the others, to 0.04 eV/Å or for 80 steps. A band that passes a resting place is split there. A top image that hasn't settled is then moved on its own, by BFGS. A hop is given up if its ends relax to other places, if over 0.12 eV/Å is left on its top image, or if an atom jumps over 2.2 Å between images. In a larger cell BFGS relaxes each form and saddle to 0.01 eV/Å or for 110 steps, with a saddle kept from moving along its unstable mode, or along its band if none is found. It counts as lost there if its fastest atom's distance to one of its 4 nearest neighbours changes by over 0.3 Å. Any band still running 120 minutes into the search is stopped, and so is any relaxation at 180 minutes.", "Fixed settings of the denser bands in PET-MAD: up to 12 hops that still have no saddle, and may decide the easiest path or the barrier that was asked for, get such bands from two starts, and keep the lower. Those have 7 to 35 images between their ends, whatever number the run has set, and springs of 5 eV/Å². FIRE moves them whole for up to 250 steps, and only then do their top images climb, by BFGS. They are given up 220 minutes into the search, and in this potential the search's other two limits on time are 180 minutes longer than usual.", "Fixed settings of DFT's correction of a hop: it takes up to 10 quasi-Newton steps, which start from the potential's force constants and move no atom over 0.2 Å. They end once the next is predicted to change the energy by under 0.02 eV, or 0.06 after the last that is allowed, and that change is added. A saddle whose first forces reach 0.15 eV/Å (rms) is also tested by a step off it, if any step is left.", "The values leave out spin–orbit coupling."], "caution": "Some of these results are doubtful; see the notes after them.", "values": {"barrier_eV": 1.52, "path_crosses_the_crystal": "in all three directions", "hops_calculated_in_DFT": [{"between": "two Ca sites", "length_Å": 4.8, "direction": "along ⟨110⟩", "saddle_above_the_lowest_form_eV": 1.52}], "neighbours_of_the_moving_atom": {"at_the_limiting_saddle": "4 Sn at 2.89 to 3.14 Å and 5 Au at 2.93 to 3.13 Å", "nearest_other_atom_there": "Ca at 3.39 Å", "nearest_Sn_there_had_they_not_moved": "2.62 to 3.37 Å", "nearest_Sn_when_it_is_on_its_lattice_site": "6 at 3.39 Å"}, "by_the_learned_potential_alone": {"barrier_without_size_correction_eV": null, "energies_along_the_limiting_hop_without_size_correction_eV": [0.0, 0.24, 0.85, 1.66, 1.86, 1.89, 1.85, 1.67, 0.84, 0.31, 0.0], "limiting_hop_bows_by_Å": 1.3}}, "structure": {"cell": {"a": 6.785}, "sites": [["Ca", "4a", 0, 0, 0], ["Au", "4c", 0.25, 0.25, 0.25], ["Sn", "4b", 0.5, 0.5, 0.5]], "relaxed_in": "r²SCAN", "starting_structure": "a calculated one from the Open Quantum Materials Database"}, "ground_state": {"method": "r²SCAN", "program": "dft", "energy_above_hull_meV_per_atom": 90, "magnetic_order": "none"}, "notes_on_the_results": {"notes": ["The barrier isn't corrected for the strain between the defect and its periodic copies, which is often worth 0.1 eV. The potential's correction, from a cell of 192 atoms (19.2 Å), wasn't applied, since its energies shift there against each other by up to 0.41 eV, which is more than strain would explain, so the cell's size may matter more than usual. With the larger cell's energies, the potential's own barrier would go from 1.89 to 1.48 eV. No elastic band was run there, and its forms and saddles were only relaxed again, so one of them may have turned into another.", "On the potential's vacancy and saddle, r²SCAN found forces of 0.09 eV/Å (rms). Relaxing them in r²SCAN moved atoms by up to 0.10 Å. That took 1 step for the vacancy and 1 step for the saddle.", "Of 2 candidate hops, the potential has a finished band for each. With no correction for the cell's size, it has the limiting hop's top at 1.89 eV. The lowest hop that this calculation left to the potential is one of 6.79 Å along ⟨100⟩, with its top at 2.50 eV.", "The potential's own barrier has no value, since the top of a hop that may decide the barrier changes from 1.89 to 1.48 eV between supercells of 48 and 192 atoms. Taken as they stand, its energies give 1.89 eV in this supercell.", "The remaining notes are on the crystal's structure and ground state.", "The crystal lies 90 meV per atom above another structure of this formula, a measured one (COD 1510063) in space group Pnma."]}, "run_times": {"this_property": ["The learned potential PET-MAD, relaxations and nudged elastic bands for a vacancy's hops, then single points of the smaller cell in PET-OMat (47 atoms, at least 2 paths, minima and saddles relaxed again with 191 atoms): 28 min on 16 vCPUs (AMD EPYC).", "The learned potential PET-MAD, finite-difference Hessian to precondition DFT's steps, 2 runs (47 atoms): 23 to 25 s each on 4 vCPUs (AMD EPYC).", "r²SCAN single point, 4 runs (47 atoms, 4×4×4 k-mesh): 52 s to 2.5 min each on 16 vCPUs (Intel Xeon), summing to 6.0 min.", "Together these used 9.2 vCPU-hours."]}}